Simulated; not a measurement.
{"formula": "MnCu4Ga", "space_group": "Cmmm", "property": "magnetic moments under pressure", "method": {"name": "r²SCAN, from cells of slightly less and more volume with the shape and atoms relaxed, at 0 K", "program": "dft", "known_error": "In our tests of r²SCAN on three strongly magnetic metals, the net moment's fall with pressure was within 12% of the measured one in two of them, but three times too small in YFe₂, and in 29 crystals whose d ln m/d ln V was 1 or more, another meta-GGA found no magnetic order in half, and typically differed by a factor of two in the rest."}, "notes": ["The remaining notes are on the crystal's structure and ground state.", "r²SCAN can give a metal moments that are too large, or that the real one lacks, and can choose the wrong order."], "caution": "Some of these results are doubtful; see the notes after them.", "values": {"log_moment_slope_with_log_volume": 0.42, "hydrostatic_bulk_modulus_GPa": 139}, "structure": {"cell": {"a": 4.244, "b": 8.289, "c": 4.234}, "sites": [["Mn", "2a", 0, 0, 0], ["Cu", "4i", 0, 0.3307, 0], ["Cu", "4j", 0, 0.1707, 0.5], ["Ga", "2c", 0.5, 0, 0.5]], "relaxed_in": "r²SCAN", "starting_structure": "a calculated one from the Alexandria database"}, "ground_state": {"method": "r²SCAN", "program": "dft", "energy_above_hull_meV_per_atom": 40, "magnetic_order": "ferromagnetic"}, "notes_on_the_results": {"notes": ["With 2% less and more volume (steps of 0.02 in ln V), and the shape and atoms relaxed, in the same magnetic order, the pressure changes by +2.91 and −2.64 GPa, which is a bulk modulus of 139 GPa. Each 1% of volume changes a by 0.35%, b by 0.32% and c by 0.33%.", "The integral of the spin density's size, which is 0.76 μB per atom, changes by −0.85% when squeezed and by +0.82% when stretched, so d ln m/d ln V is 0.42. The net moment changes by −0.033 and +0.033 μB per formula unit.", "Its elastic constants didn't settle whether the structure is mechanically stable, and these results are for it with its symmetry kept."]}, "run_times": {"this_property": ["r²SCAN relaxation in a fixed cell, 8 runs (6 atoms, 1,152 k-points, spin-polarised): from 9 s to 22 s (both of those: 1 step) on 16 vCPUs, summing to 2.2 min."]}}